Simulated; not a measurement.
{"film": "amorphous Ga–Zn oxide (Ga:Zn = 2:1)", "defect": "one added H", "method": "Plane-wave PAW DFT in VASP 6.6.1, with the potentials In_d, Ga_d_GW, Zn, O and H, at 450 eV, in a periodic amorphous cell of about 72 metal atoms, made self-consistent at the one k-point (¼, ¼, ¼). Each run begins with a rough one in PBEsol, which in a charged cell gives a BRMIX warning, as it starts from neutral atoms. Every run is a single point at a structure that r²SCAN relaxed in our DFT code, in a cell that a learned potential had quenched. A defect's structure is a minimum from a search about one site. It needn't be the lowest there, nor its charge the stable one. The cell has one defect for about 100 O, and a uniform background cancels any charge. Its O are matched to the perfect film's by the least movement, which also names any vacant site, and a distance from the defect is from the nearest of that site and its H. r²SCAN and LAK are meta-GGAs, and HSE06 is a screened hybrid. A quadrupole coupling, as NMR sees it, is C_Q = eQV_zz/h, where V_zz is the largest principal value in size of the electric field gradient at the nucleus, with the atoms at rest and no spin. η is that tensor's asymmetry, from 0 to 1, and near 1 the sign of C_Q means little. Q is 2.85783 for ²H, −25.58 for ¹⁷O, 772 for ¹¹⁵In, 107 for ⁷¹Ga and 122 for ⁶⁷Zn, in mb (Pyykkö, Mol. Phys. 116, 1328, 2018), the last good to 8%. The cores are frozen, so their polarisation is left out. The atoms described are any H, any hydroxyl's O, the nearest metal to any H on metal and, where electrons are trapped, the nearby metal or pair of metals whose spheres gain most s electrons in r²SCAN. Beside an H, those must also match the metals that hold the electrons in our DFT code. If that leaves no O or no metal, the most changed one is added, which is that within 4 Å whose 1s level the defect moves most, up or down. In, Ga and Zn count as bonded to O within 2.65, 2.35 and 2.5 Å, and to H within 2.45, 2.2 and 2.25, and H to O within 1.3.", "film's_making": "The film is modelled by 8 cubic, periodic and stoichiometric cells of 168 atoms, with no surface and no hydrogen of their own. A learned potential cooled each from a melt, at 10 K/ps from 1,900 to 700 K, at no pressure. r²SCAN relaxed the cells to zero pressure, though a cube keeps a shear stress of about 1 GPa, and aged them: it put a vacancy (neutral, and +2) or a proton at each O, or a hydride beside each metal atom, relaxed, undid that and relaxed again, and kept any form that was over 0.04 eV lower with no O–O or metal–metal bond. A wider search can still find lower ones. A sputtered or ALD film isn't made so, and its structure may differ.", "known_errors": "Against PySCF's r²SCAN with all electrons in 11 small molecules, the gradients at In, Ga and Zn were on average 10 to 12% too small with the usual potentials, and 2 to 4% with semicore ones, which free the next s and p shells. With either they were about 4% too small at O, and 3% too large at H. In four cells of amorphous InGaZnO₄, semicore potentials raised In's by 10%, Ga's by 9% and Zn's by 4%. No value here is corrected for that. In five defects' cells with the usual potentials, a cutoff of 600 eV or four k-points moved an element's in r²SCAN by under 1% on average. No larger cell was tried, and no second code has repeated a film.", "lab_check": "Against seven measured couplings of Zn, Ga and O in crystalline oxides and hydroxides, r²SCAN's median miss was 20%, which misses our bar of 15%, LAK's 20% and HSE06's 18%. r²SCAN's were 20 to 26% too small at three Ga, 43% at the one Zn, and up to 17% too large at three O. With semicore potentials, which we tried afterwards, its median miss was 18%. We found none at In or H, or in a film.", "series": "Quadrupole couplings: added H atoms in amorphous Ga–Zn oxide (Ga:Zn = 2:1)", "cell": {"name": "cell 3, site 93", "atoms_with_no_defect": "Ga48 Zn24 O96", "side_Å": 12.69, "film's_density_g/cm³": 5.08}, "charge": "+1", "hydrogen_is": "a hydroxyl", "atoms_within_4_Å_of_the_defect_or_described_below,_by_their_numbers_in_this_cell,_xyz_in_Å": "H 168: 0.00 0.00 0.00; O 105: 0.67 0.32 -0.63; O 118: 0.33 -0.09 2.09; O 142: -1.81 -1.09 0.24; Zn 71: 1.76 1.34 0.83; Ga 19: -0.36 1.15 -2.04; Ga 40: -1.03 -1.34 1.87; Zn 69: 1.90 -1.34 -1.25; Ga 28: -1.24 -1.98 -1.29; O 136: -1.94 1.67 -1.24; O 143: 0.40 -2.67 -0.93; O 83: -1.29 -0.63 -2.57; Zn 56: -3.02 0.34 -0.34; Zn 59: 1.78 -1.59 2.09; O 153: 0.80 3.07 0.77; O 130: 2.90 -1.47 0.50; O 93: 0.10 -2.80 1.93; O 126: 0.79 2.69 -2.07; O 84: 1.77 -0.82 -3.06; O 150: 3.56 1.44 0.19; O 107: 2.49 1.04 2.77; Ga 36: 0.93 0.93 3.72; Zn 63: -2.26 3.28 -0.30", "nuclei": [{"nucleus": "²H of atom 168", "is": "a hydroxyl's H", "neighbours_(and_how_many_O_each_metal_has)": "nearest O at 0.973 and 2.12 Å; its O has Ga at 1.93 Å (5 O), Zn at 2.08 Å (5 O), Zn at 2.16 Å (5 O)", "C_Q_MHz": {"r²SCAN": 0.273, "LAK": 0.273, "HSE06": 0.275}, "η": {"r²SCAN": 0.03, "LAK": 0.03, "HSE06": 0.03}}, {"nucleus": "¹⁷O of atom 105", "is": "a hydroxyl's O", "neighbours_(and_how_many_O_each_metal_has)": "Ga at 1.93 Å (5 O), Zn at 2.08 Å (5 O), Zn at 2.16 Å (5 O); H at 0.973 Å", "from_the_defect_Å": 0.97, "in_the_perfect_film": "Ga at 1.82 Å (5 O), Zn at 1.90 Å (4 O), Zn at 1.94 Å (4 O)", "moved_from_there_Å": 0.22, "in_the_perfect_film_in_r²SCAN": {"C_Q_MHz": 4.14, "η": 0.85}, "C_Q_MHz": {"r²SCAN": -5.17, "LAK": -5.54, "HSE06": -5.2}, "η": {"r²SCAN": 0.85, "LAK": 0.76, "HSE06": 0.87}}, {"nucleus": "⁷¹Ga of atom 19", "is": "the most changed metal within 4 Å", "neighbours": "O at 1.85, 1.92, 1.93, 1.93 and 2.07 Å; nearest metal Ga at 2.88 Å", "from_the_defect_Å": 2.37, "in_the_perfect_film": "O at 1.82, 1.86, 1.95, 1.96 and 2.10 Å; nearest metal Ga at 2.91 Å", "moved_from_there_Å": 0.05, "in_the_perfect_film_in_r²SCAN": {"C_Q_MHz": 15.5, "η": 0.9}, "C_Q_MHz": {"r²SCAN": -10.3, "LAK": -10.4, "HSE06": -10.8}, "η": {"r²SCAN": 0.82, "LAK": 0.81, "HSE06": 0.8}}], "other_atoms_within_4_Å": {"columns": "the atom (and its neighbours), its distance from the defect in Å, C_Q in MHz in the perfect film in r²SCAN, the same here in r²SCAN, LAK and HSE06, and η here in r²SCAN", "rows": ["O 118 (Ga2Zn2) 2.12 -3.97 -3.32 -3.11 -3.43 0.69", "O 142 (Ga2Zn) 2.12 4.90 4.69 4.37 4.87 0.57", "Zn 71 (5 O, was 4 O) 2.36 21.0 -14.5 -14.7 -14.9 0.58", "Ga 40 (4 O) 2.52 18.1 -11.2 -11.1 -11.6 0.38", "Zn 69 (5 O, was 4 O) 2.64 19.3 -28.0 -28.4 -29.4 0.30", "Ga 28 (4 O) 2.67 -10.1 -10.8 -10.8 -11.2 0.91", "O 136 (GaZn2) 2.85 4.13 4.24 3.84 4.45 0.90", "O 143 (Ga2Zn, was Ga2Zn2) 2.86 3.86 4.61 4.43 4.72 0.31", "O 83 (Ga3Zn) 2.94 3.62 4.01 3.87 4.12 0.32", "Zn 56 (4 O) 3.06 -11.8 -9.8 -9.8 -10.0 0.59", "Zn 59 (4 O, was 5 O) 3.17 -12.7 20.3 20.8 20.6 0.66", "O 153 (Ga2Zn) 3.26 5.57 5.91 5.59 6.08 0.33", "O 130 (GaZn3) 3.29 -1.59 -1.53 -1.50 -1.57 0.55", "O 93 (Ga2Zn2) 3.40 -2.53 -2.62 -2.51 -2.71 0.86", "O 126 (Ga3) 3.49 3.56 3.58 3.24 3.79 0.01", "O 84 (Zn3) 3.62 5.50 5.05 4.72 5.22 0.48", "O 150 (GaZn2) 3.84 4.82 4.94 4.58 5.13 0.44", "O 107 (Ga2Zn) 3.87 4.43 4.65 4.36 4.82 0.75", "Ga 36 (5 O) 3.95 -18.8 21.3 21.8 22.0 0.68", "Zn 63 (4 O) 4.00 18.0 17.3 17.5 17.6 0.67"]}, "run_times": ["r²SCAN ground state, with core levels and field gradients, in VASP, 2 runs (168 to 169 atoms): 447 to 660 s each on 16 vCPUs (Intel Xeon).", "LAK ground state, with core levels and field gradients, in VASP (169 atoms): 608 s on 16 vCPUs (AMD EPYC).", "HSE06 ground state, with core levels and field gradients, in VASP (169 atoms): 3,254 s on 16 vCPUs (Intel Xeon)."]}